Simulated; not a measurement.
{"property": "capture of carriers at a defect's level", "host": "rutile GeO₂", "formula": "GeO2", "space_group": "P4_2/mnm", "defect": "Y on a site of Ge", "symbol": "Y_Ge", "level": "(+1/0)", "series": ["Capture at the levels of Y_Ge in rutile GeO₂", "Capture at the (+1/0) level of Y_Ge in rutile GeO₂, alone and with a neighbouring defect", "Capture at the (+1/0) level of defects on a site of Ge in rutile GeO₂", "Capture at the (+1/0) level of Y on a cation's site, in several hosts"], "method": "Every value is calculated by DFT, and not measured, in our plane-wave PAW DFT code. Each is under its method's name: the screened hybrid HSE06; DD-r²SCAN, which is r²SCAN with a share of 1/ε∞ = 0.249 of unscreened exact exchange; the middle-range hybrid HISS; or plain r²SCAN, whose gap is too narrow. The cell has 144 sites, on r²SCAN's lattice, with one mean-value k-point and smooth cutoffs centred on 510 eV (HSE06 and HISS) and 540 eV (DD-r²SCAN and r²SCAN). Each charge's start came from a search of many sites, shapes and spins in r²SCAN and HSE06. HSE06 relaxed those starts. To find two states that a downhill path joins, one charge's structure is then given the other charge and relaxed. Each method relaxed both states at those spins, and followed each along the line through the minima, with closed shells kept unpolarised. Lower electronic states were searched for at both minima's structures, and not at the other points. The points take a looser SCF tolerance than the default, which moved a test's energy by under 0.2 meV. Where the carrier leaves its orbital on the defect, the difference of the two curves is extended as a straight line. Levels have Kumagai and Oba's correction (Phys. Rev. B 89, 195205), and count from that method's own band edges. The ions beyond the cell are added, as a second vibration that a point charge displaces, to the relaxation energies, Huang–Rhys factors, light, barriers and cross-sections. Cross-sections follow Alkauskas, Yan and Van de Walle (Phys. Rev. B 90, 075202), on each method's anharmonic curves. All take HSE06's electron–phonon coupling with the bands within 26 meV of the edge, uncorrected for the cell's charge, and a point charge's Sommerfeld factor at HSE06's harmonic mean mass. That analysis is by our own code. There is no spin–orbit coupling, dispersion term, vibrational entropy or narrowing of the gap by vibrations.", "lab_check": {"result": "This kind missed most of the marks that were set before it was compared with measurements. Only its levels passed. The figures are HSE06's, mostly for Si, Ge and GaN, and no gate oxide or silicon nitride was checked.", "levels": "Passed in HSE06 and DD-r²SCAN, and missed in the other two. 55 of 57 were found, and missed by 0.13 eV on average (10% of the gap), and by up to 0.67. DD-r²SCAN's missed by 0.13, HISS's by 0.18 and r²SCAN's by 0.28. Differences within a host missed by 0.14 eV, which is 90% of their mean size, though those over 0.2 eV had the right sign in 93% of pairs. The only three in oxides (Ga₂O₃ and ZnO) were all about 0.4 eV too shallow (34 to 71% of their depth). HSE06's gaps of GaN and AlN are 8% too narrow, and the other hybrids' 5 to 16% too wide. Oxides' gaps may be further off.", "relaxation_energies": "Missed. 20 were too large by 0.17 eV on average (53% of the measured mean), as an offset and not a factor, and the other hybrids' were larger still. In GaN about 0.07 eV of that comes from how the measured ones are defined. Changes within a host were good to 28%, and those over 0.1 eV had the right sign in 96% of pairs. Ten phonon energies were 37% too low, largely as they leave out the ions beyond the cell.", "light": "Missed. All 16 energies were too low, by 0.45 eV on average (17%; DD-r²SCAN's missed by 12% and HISS's by 11%) and by up to 1.3 in ZnO, though changes over 0.2 eV within a host all had the right sign. Ten widths in GaN were within 11% on average, but their order was unreliable.", "cross_sections": "Missed badly. 30 of 44 got a value. The 16 that release under three times their relaxation energy were off by a median factor of 10, and by up to 10⁵. The other 14 were off by a median factor of about 6,000, and by up to 10¹⁰ or more, nearly all too low, as were all 7 at attractive centres.", "barriers": "Missed. The cross-sections' own had a value for only 11, which missed by 0.02 eV on average, or as much as their size. Of the 16 classical barriers on the curves, 8 were under 0.1 eV, and the rest were 0.12 to 2.3 eV. So a high barrier or a small cross-section here doesn't show that the real capture is slow."}, "known_error": "A random sample, of 69 levels of 25 defects, was repeated in HSE06 in a cell about twice as large, at one k-point. In gaps over 2 eV the levels moved by 0.3% of the gap on average, the relaxation energies by 1.5% of their mean and the barriers by 5% of theirs. In narrower gaps those were 1.3%, 7% and 27%, the last mostly in a few cases. Cross-sections typically moved under twofold, but at worst by over 10⁵ (in Ge). By the later, fuller set of those repeats, about one in nine distances between the minima, and one in seven Huang–Rhys factors, moved by 10% or more. Searching 26 crossings in all coordinates changed their barriers by about 20% of their mean, and lowered 5 by over 0.1 eV. In a small cell, VASP's HSE06 repeated 172 sums of the two relaxation energies to 0.3% of their mean in the wider gaps, and to 0.5% in the narrower. In one more it ended in another electronic state, and was 55% higher. A barrier that rests on an extended curve is rough. Searching 47 defects again, with three times the random moves, found a state that was over 0.1 eV lower at 5 of their 154 stable charges (3%), all in oxides.", "definitions": "Q is the mass-weighted distance along the straight line from the higher charge's minimum (x = 0) to the lower's (x = 1). A charge's relaxation energy is its energy at the other's structure above its own minimum. Its phonon energy is from the cell's curvature along Q about that minimum, and its Huang–Rhys factor counts the phonons in its relaxation. A barrier on the curves is the least classical energy at which the two states meet, with the carrier at its band's edge. Tunnelling or a crossing off the line can make a real activation energy far lower, and a repulsive centre's field adds to it. Marcus's is (released − λ)²/4λ, for the mean relaxation energy λ, where the two are within twofold. A capture is inverted if it releases more than the final charge's relaxation energy. Light's energies are vertical ones, between the level and that band's edge. They're given where they lie in the gap and both charges keep the carrier on the defect, and don't show that it glows. A width is at half height, for a Gaussian. It takes one vibration along the line for all those in the cell, and so is narrower than they would give wherever soft and stiff ones both take part. A cross-section is for direct capture by many phonons alone, into one final structure, and is the coefficient over √(3kT/m), with the density-of-states mass. It leaves out capture through excited or hydrogen-like states, other vibrations, Auger capture and light, so a real one can be far larger. The carrier is taken to be in its band, though many oxides trap holes by themselves. A host's atom between the sites, with an empty site beside it, has sometimes just swung aside by about 1 Å, with its bonds whole. A small v is a vacancy.", "notes_with_values_in_HSE06_unless_they_name_another_method": ["Some of these results are doubtful; see the notes after them."], "band_gap_eV": {"HSE06": 3.77, "DD-r²SCAN": 5.0, "HISS": 5.04, "r²SCAN": 2.5}, "level_above_valence_band_eV": {"HSE06": 0.12, "DD-r²SCAN": 0.8, "HISS": 0.73}, "distance_between_the_minima_u½Å": {"HSE06": 2.48, "DD-r²SCAN": 2.65, "HISS": 2.79}, "longest_move_of_an_atom_Å": {"HSE06": 0.15, "DD-r²SCAN": 0.17, "HISS": 0.18}, "part_of_each_relaxation_energy_from_ions_beyond_the_cell_eV": 0.32, "states": [{"charge": 1, "net_spin_μB": 2, "structure_in_HSE06": "One Y lies 0.40 Å from a 6-fold site of Ge, with 8 O at 2.04 to 2.85 Å.", "relaxation_is_a_rough_one_from_an_extended_curve_in": "HSE06, DD-r²SCAN and HISS", "relaxation_energy_eV": {"HSE06": 1.04, "DD-r²SCAN": 1.25, "HISS": 1.46}, "phonon_energy_meV": {"HSE06": 33, "DD-r²SCAN": 35, "HISS": 35}, "Huang_Rhys_factor": {"HSE06": 25.0, "DD-r²SCAN": 30.0, "HISS": 36.0}}, {"charge": 0, "net_spin_μB": 1, "structure_in_HSE06": "One Y lies on a 6-fold site of Ge, with 8 O at 2.05 to 3.02 Å.", "relaxation_energy_eV": {"HSE06": 1.26, "DD-r²SCAN": 1.5, "HISS": 1.59}, "phonon_energy_meV": {"HSE06": 39, "DD-r²SCAN": 39, "HISS": 39}, "Huang_Rhys_factor": {"HSE06": 27.0, "DD-r²SCAN": 33.0, "HISS": 36.0}}], "electron_capture": {"reaction": "Y_Ge(+1) + e⁻ → Y_Ge(0)", "centre": "attractive", "energy_released_eV": {"HSE06": 3.65, "DD-r²SCAN": 4.2, "HISS": 4.31}, "barrier_rests_on_an_extended_curve_in": "HSE06, DD-r²SCAN and HISS", "Marcus's_barrier_eV": {"HSE06": 1.36, "DD-r²SCAN": 1.45, "HISS": 1.27}, "emitted_light_eV": {"HSE06": 2.39, "DD-r²SCAN": 2.7, "HISS": 2.72}, "its_width_at_0_K_eV": {"DD-r²SCAN": 0.63, "HISS": 0.64}, "doubts_on_the_cross_section": "The coupling along the line is very weak, as it is where symmetry forbids it, so other vibrations, or a band just past the edge, may carry the capture. The coupling was taken at a minimum beyond the stretch over which the curves follow one orbital, so it may be another orbital's. An attractive centre often captures much faster through its hydrogen-like states.", "direct_multiphonon_cross_section_at_300_K_cm²": {"HSE06": "under 1e-24", "DD-r²SCAN": "under 1e-24", "HISS": "under 1e-24"}, "in_HSE06": {"coupling_eV_per_u½Å": 0.0, "coupling_taken_at": "Y_Ge(+1)", "Sommerfeld_factor_at_300_K": 6.5}}, "hole_capture": {"reaction": "Y_Ge(0) + h⁺ → Y_Ge(+1)", "centre": "neutral", "energy_released_eV": {"HSE06": 0.12, "DD-r²SCAN": 0.8, "HISS": 0.73}, "barrier_rests_on_an_extended_curve_in": "HSE06 and DD-r²SCAN", "barrier_on_the_curves_eV": {"DD-r²SCAN": 0.05}, "Marcus's_barrier_eV": {"HSE06": 0.23, "DD-r²SCAN": 0.06, "HISS": 0.1}, "absorbed_light_that_frees_the_carrier_eV": {"HSE06": 1.38, "DD-r²SCAN": 2.3, "HISS": 2.32}, "doubts_on_the_cross_section": "The coupling was taken at a minimum beyond the stretch over which the curves follow one orbital, so it may be another orbital's.", "direct_multiphonon_cross_section_at_300_K_cm²": {"HSE06": 7.9e-18, "DD-r²SCAN": 7.9e-15, "HISS": 1.2e-15}, "its_range_among_the_hybrids_in_decades": 3.0, "in_HSE06": {"coupling_eV_per_u½Å": 0.06, "coupling_taken_at": "Y_Ge(+1)", "Sommerfeld_factor_at_300_K": 1.0, "coefficient_at_300_K_cm³_per_s": 8.2e-11, "cross_section_cm²": {"150 K": 1.4e-19, "450 K": 5.3e-17}, "its_activation_energy_near_300_K_eV": 0.14}}, "agreement_between_methods": {"the_level_lies": {"in the gap's lower half": "HSE06, DD-r²SCAN and HISS"}, "the_lower_barrier_on_the_curves_is": {"the hole's": "HSE06, DD-r²SCAN and HISS"}, "the_electron's_capture_is": {"inverted": "HSE06, DD-r²SCAN and HISS"}, "the_hole's_capture_is": {"not inverted": "HSE06, DD-r²SCAN and HISS"}, "range_of_λ_among_the_hybrids_as_percent_of_its_mean": 28}, "atoms_in_HSE06": {"orbital_that_takes_the_carrier": "By Löwdin's projections at x = 0.5 and one k-point, which can make like atoms differ, it has 57% on O6 (mostly p), 6% on O9 (mostly p) and 6% on O10 (mostly p), and 7% on the half of the atoms that is furthest from the defect.", "bonds_and_near_distances_that_change_most_Å_from_+1_to_0": ["O7–Y1 2.854 → 3.019", "O8–Y1 2.854 → 3.019", "Ge2–O6 1.976 → 1.825", "O6–Y1 2.324 → 2.180", "Ge1–O6 1.947 → 1.828", "Ge2–O11 1.834 → 1.944"], "columns": "atom | place at x = 0, in Å from the defect's middle | move to x = 1, in Å | moments at x = 0 and 1, in μB | Bader charges likewise", "nearest_atoms": ["Y1 | 0.00 0.00 0.00 | -0.10 0.10 0.04 | 0.01 0.01 | 2.25 2.26", "O1 | 0.68 -0.68 -1.80 | -0.02 0.02 0.05 | 0.00 0.00 | -1.35 -1.36", "O2 | 0.68 -0.68 1.80 | -0.01 0.01 -0.03 | 0.00 0.00 | -1.35 -1.36", "O3 | 1.13 1.79 0.00 | 0.04 0.00 -0.01 | 0.02 0.01 | -1.33 -1.34", "O4 | -1.79 -1.13 0.00 | 0.00 -0.04 -0.01 | 0.02 0.01 | -1.33 -1.34", "O5 | -1.17 1.17 -1.63 | -0.02 0.02 -0.04 | 0.77 0.75 | -0.81 -0.83", "O6 | -1.17 1.17 1.63 | 0.00 0.00 -0.01 | 0.77 0.00 | -0.81 -1.35", "O7 | 2.67 -1.00 0.00 | 0.03 -0.02 0.00 | 0.00 0.00 | -1.32 -1.33", "O8 | 1.00 -2.67 0.00 | 0.02 -0.03 0.00 | 0.00 0.00 | -1.32 -1.33", "Ge1 | -0.23 0.23 3.04 | -0.07 0.07 -0.08 | 0.01 0.00 | 2.65 2.65", "Ge2 | -2.57 2.56 1.45 | 0.11 -0.11 0.02 | 0.01 0.00 | 2.63 2.63", "O11 | -3.86 3.86 1.43 | 0.03 -0.03 0.00 | 0.00 0.00 | -1.32 -1.31"]}, "curves_in_HSE06": {"columns": "x | Q in u½Å | the cell's energy in eV above its own minimum, of Y_Ge(+1) | of Y_Ge(0). Brackets mark a point that the curve leaves out, as one charge's electrons are changing their state there or before it, and a dash one that wasn't obtained.", "points": ["-1.71 | -4.24 | 2.606 | –", "-1.26 | -3.13 | 1.404 | –", "-0.84 | -2.07 | 0.606 | –", "-0.43 | -1.07 | 0.159 | (1.272)", "0.00 | 0.00 | 0.000 | (0.938)", "0.25 | 0.62 | 0.049 | 0.585", "0.50 | 1.24 | 0.174 | 0.268", "0.75 | 1.86 | (0.290) | 0.069", "1.00 | 2.48 | (0.318) | 0.000", "1.36 | 3.37 | (0.477) | 0.152", "1.71 | 4.24 | (0.927) | 0.616", "2.05 | 5.09 | (1.708) | 1.419", "2.39 | 5.94 | (2.889) | 2.623"]}, "host_crystal": {"primitive_cell_Å": ["0.0000 0.0000 2.8701", "4.4116 0.0000 0.0000", "0.0000 4.4116 0.0000"], "supercell_matrix": [[3, 0, 2], [-3, 2, 0], [-3, 0, 2]], "nearest_image_Å": 12.3, "means_over_directions_in_r²SCAN": {"optical_permittivity": 4.02, "static_permittivity": 13.1, "mean_longitudinal_optical_phonon_meV": 91}, "masses_of_one_band_and_valley_in_HSE06": {"electron": {"density_of_states": 0.27, "harmonic_mean": 0.27}, "hole": {"density_of_states": 1.3, "harmonic_mean": 1.3}}}, "notes_on_the_results": {"notes_with_values_in_HSE06_unless_they_name_another_method": ["In HSE06 the carrier changes its orbital on the defect between the minima. The curves keep to one orbital, so barriers beyond that change are less sure.", "In r²SCAN a carrier spread over the cell on relaxing, so there are no values."]}, "run_times": ["HSE06 relaxation and search for lower electronic states in our DFT code, 3 runs (144 atoms): 25 to 40 s each on one H100.", "HSE06 in our DFT code: both charges' relaxations, the points of both curves, and the searches for lower electronic states (144 atoms): 225 s on one H100.", "HSE06 relaxation of the perfect supercell, and band edges in the primitive cell, in our DFT code (144 atoms): 15 s on one H100.", "HSE06 electron–phonon couplings with the band edges in our DFT code (144 atoms): 90 s on one H100.", "DD-r²SCAN in our DFT code: both charges' relaxations, the points of both curves, and the searches for lower electronic states (144 atoms): 308 s on one H100.", "DD-r²SCAN relaxation of the perfect supercell, and band edges in the primitive cell, in our DFT code (144 atoms): 16 s on one H100.", "HISS in our DFT code: both charges' relaxations, the points of both curves, and the searches for lower electronic states (144 atoms): 241 s on one H100.", "HISS relaxation of the perfect supercell, and band edges in the primitive cell, in our DFT code (144 atoms): 26 s on one H100.", "r²SCAN in our DFT code: both charges' relaxations, the points of both curves, and the searches for lower electronic states (144 atoms): 770 s on 32 vCPUs (AMD EPYC 9755).", "r²SCAN relaxation of the perfect supercell, and band edges in the primitive cell, in our DFT code (144 atoms): 33 s on 32 vCPUs (Intel Xeon)."]}